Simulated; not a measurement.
{"formula": "Sc6SnP2S3", "space_group": "C2/m", "property": "Mössbauer parameters", "of": {"nucleus": "119Sn"}, "method": {"name": "r²SCAN", "program": "dft", "known_error": "In our tests its isomer shifts missed 27 measured ones by 0.12 mm/s on average, and its splittings were typically a quarter off, and too large for tin(II)."}, "notes": ["The parameters are for atoms at rest. Velocities are for the γ ray of 23.87 keV. The splitting has the sign of eQVzz, for the excited level's tabulated quadrupole moment Q of −132 mb (Stone, IAEA, INDC(NDS)-0833, 2021).", "The isomer shift is against CaSnO₃ or SnO₂, from the density at the nucleus by a straight line that is fitted to the measured shifts of 27 sites. How well it ranks similar crystals hasn't been tested.", "Spin–orbit coupling is left out, which can move the gradients at and beside Sn. In our tests it moved some heavy elements' by next to nothing, and Bi's in Bi₂Se₃ by over half."], "values": {"sites": {"Sn": {"isomer_shift_mm_per_s": 2.02, "quadrupole_splitting_mm_per_s": -0.92, "Vzz_1e21_V_per_m2": 10.8, "asymmetry": 0.34, "Vzz_axis": "along b"}}}, "structure": {"cell": {"a": 16.593, "b": 3.753, "c": 7.676, "beta": 103.38}, "sites": [["Sc", "4i", 0.1716, 0, 0.5777], ["Sc", "4i", 0.1738, 0, 0.0974], ["Sc", "4i", 0.4976, 0, 0.729], ["Sn", "2a", 0, 0, 0], ["P", "4i", 0.3327, 0, 0.6646], ["S", "2c", 0, 0, 0.5], ["S", "4i", 0.3338, 0, 0.1688]], "relaxed_in": "r²SCAN", "starting_structure": "a calculated one from the Alexandria database"}, "ground_state": {"method": "r²SCAN", "program": "dft", "energy_above_hull_meV_per_atom": 69, "magnetic_order": "none"}, "notes_on_the_results": {"notes": ["By Löwdin's projections, Sn's valence shell holds 1.44 s and 3.37 p electrons, of which the p orbital along the axis of Vzz holds 1.03 electrons, and the two across it 1.17 each on average. These counts move charge from anions to cations, so they compare only between sites with like neighbours, and to about 0.03 electron. In our tests an imbalance of under 0.2 electron followed the gradient poorly. In a few test crystals an s electron was worth about +3.6 mm/s of shift, and a p electron −0.4."]}, "run_times": {"this_property": ["r²SCAN single point with electric field gradients, 2 runs (12 atoms): 11 s (450 k-points) and 26 s (972 k-points) on 16 vCPUs (AMD EPYC).", "r²SCAN single point (12 atoms, 450 k-points): 20 s on 16 vCPUs (Intel Xeon).", "Together these used 15 vCPU-minutes."]}}